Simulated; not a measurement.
{"what": "One Kr atom of 25 eV hits bare Cu(111), along the normal, as an ion from a plasma would", "aimed_at": "point 1 of an evenly scattered sequence", "series": "Other records change one of the energy, the projectile, the angle, the aim and the surface.", "method": "Born–Oppenheimer dynamics on r²SCAN forces from plane-wave PAW DFT in VASP, at a cutoff of 400 eV, with the PAW files Cu and Kr_GW, the Γ point, Gaussian smearing of 0.2 eV and no dipole correction. Our script moved the atoms by velocity Verlet, with a varying time step. The slab was relaxed in r²SCAN, to forces of 0.03 eV/Å, and starts at rest, with no thermal or zero-point motion. The Kr arrives as a neutral atom with 25 eV far from the surface, and stands for an ion that has been neutralised on its way in. The atoms at the slab's back are on weak springs, with friction and a mass of at least 16 daltons, so that they take up the shock as a deep solid would. Atoms over 5.2 Å to the side of the first contact have a weaker friction, which takes up what would have spread sideways, unless the projectile has touched them or they're off their sites. Spin-polarised states are tried as atoms come loose, but only for H and for those with two or more unpaired electrons when free, and not always for fast ones, which can be taken out from 1 Å beyond a bond's length. If a trial's state is lower, and the atom or group that gains the moment is loose, that gets the difference back as motion, having been pulled back by too high a state. Otherwise the difference is lost. Whatever comes clear of the slab is taken out of the cell, and its energy is corrected for the rest of its way by calculating it and the slab apart. The run ends 60 fs after the last atom had 1 eV or was on its way out, or at a limit of time or steps. It goes on for up to 510 fs after the hardest collision while a halogen, or a projectile heavier than He, is driven in and most of the energy is potential, since it may then rebound. If a bond has changed, an atom other than H is over 2 Å from its place, or the slab has gained or lost an atom, it's then relaxed with its back held, which is a sudden quench.", "surface": "The slab was cut from the bulk crystal, with 5 atomic layers. The lowest 2 are held at the bulk's places. For this impact it was repeated sideways, to 2.58 times the area. The cell is Cu₁₅₅, over 170 Å², and 8.2 Å thick. Here only 31 atoms count as its back, and the rest are free.", "known_errors": "This is one trajectory, and no yield or mean. The first collision changes smoothly with the aim and the energy, but what leaves and what damage stays can change wholly with a shift of a few tenths of an Å, as a real surface's vibrations would bring. The surface is undamaged, where one under a plasma is soon disordered. The electrons stay in their ground state, so an ion's neutralisation energy and any heating of the electrons are left out. Along the part of its path that lies no more than 1 Å outside the slab, Lindhard and Scharff's formula puts the projectile's loss to them at 0.2 eV (under 1% of its energy), which is only a rough guide for so slow an atom. The usual cells' sizes and frictions were tested with the learned potential NEP89 and a ZBL repulsion, on 780 impacts of Ar at 25 to 75 eV on 13 surfaces, against cells of about 800 to 1,500 atoms, which for the amorphous ones were wider but no deeper. The projectile's fate was the same in 97%, and the energy that it kept differed by a mean 0.4% of the impact's. Where either cell lost an atom off its top, both lost as many in about 70%. The counts of broken bonds differed by 28% of their mean. In r²SCAN this method passed our check against measured scattering and trapping of noble gases on Pt and W, which doesn't test damage or sputtering. For Xe of 4 to 14 eV on Pt(111), the 89 of 96 trajectories that left at the measured angles lost a mean 47% of their energy, against 53% measured at 800 K (Rettner, Barker and Bethune, Phys. Rev. Lett. 67, 2183 (1991), read off a later replot). Their mean error was 11% of the loss, and 34% of its larger changes, of which 94% had the right sign. That met the mark that we had set beforehand. Of He atoms of 8, 15 and 25 eV on W(100), in a narrower cell of 64 atoms with the c(2×2) reconstruction, 0 of 32, 4 of 32, 9 of 32 weren't reflected, which a thin slab and a short run overstate, against 1%, 6%, 20% measured (van Gorkum and Kornelsen, Radiat. Eff. 52, 25 (1980)). That met the mark that we had set beforehand.", "depths": "Depths count down from the host's top, which is the highest atom of its own elements in the slab at rest, outside any loose molecule, and are negative above that. Bonds are judged by distance.", "first_atoms_near_the_line_of_flight_in_r²SCAN": [{"atom": "Cu", "depth_Å": 0.0, "off_the_line_by_Å": 0.71, "bonded_to": "9 Cu", "its_shortest_bond_Å": 2.51, "Bader_charge_e": -0.03}, {"atom": "Cu", "depth_Å": 0.0, "off_the_line_by_Å": 1.9, "bonded_to": "9 Cu", "its_shortest_bond_Å": 2.51, "Bader_charge_e": -0.03}, {"atom": "Cu", "depth_Å": 0.0, "off_the_line_by_Å": 1.96, "bonded_to": "9 Cu", "its_shortest_bond_Å": 2.51, "Bader_charge_e": -0.03}, {"atom": "Cu", "depth_Å": 2.08, "off_the_line_by_Å": 0.74, "bonded_to": "12 Cu", "its_shortest_bond_Å": 2.51, "Bader_charge_e": 0.03}], "outcome_in_r²SCAN": "The Kr is reflected, and keeps 1.29 eV (5.2% of its energy). Nothing else leaves within 433 fs. No bond is left broken or new.", "the_trajectory_in_r²SCAN": {"fs": 433, "steps": 100, "the_projectile's_greatest_depth_Å": -0.74, "its_closest_approaches_Å": {"Cu": 1.61}, "what_came_clear": [{"what": "Kr", "through": "the top", "clear_after_fs": 374, "kinetic_energy_far_away_eV": 1.29, "degrees_from_the_normal": 1, "turned_by_degrees": 179, "cost_of_the_rest_of_its_way_when_taken_out_eV": 0.02}], "greatest_kinetic_energy_of_one_of_the_slab's_atoms_eV": {"Cu": {"in_the_trajectory": 12.71, "from_a_head-on_collision_of_two_free_atoms": 24.53}}, "where_the_energy_is_at_the_end_eV": {"the_motion_of_all_that_left": 1.29, "the_motion_of_all_that_stayed": 5.19, "potential_energy": 6.37, "taken_up_by_friction": 11.79, "lost_by_the_total's_error": 0.36}, "some_steps": {"columns": ["fs", "the projectile's depth, Å", "its kinetic energy, eV", "its nearest atom, Å", "the slab's kinetic energy, eV", "the potential energy, eV"], "rows": [[1.3, -4.05, 25.04, "Cu 4.12", 0.0, -0.04], [9.8, -3.4, 25.01, "Cu 3.48", 0.0, -0.04], [18.4, -2.75, 24.83, "Cu 2.85", 0.0, 0.13], [27.1, -2.1, 23.73, "Cu 2.23", 0.01, 1.2], [36.3, -1.46, 16.3, "Cu 1.69", 0.88, 7.73], [40.8, -1.22, 9.23, "Cu 1.61", 4.67, 11.1], [54.4, -0.87, 2.61, "Cu 2.02", 12.4, 9.79], [95.3, -0.84, 0.35, "Cu 2.50", 11.44, 12.89], [175.7, -1.96, 1.25, "Cu 3.15", 6.02, 13.19], [247.4, -3.21, 1.35, "Cu 3.67", 8.15, 7.54], [285.3, -3.88, 1.35, "Cu 4.06", 7.57, 7.05], [355.7, -5.11, 1.32, "Cu 4.40", 7.28, 6.12], [397.5, null, null, null, 4.61, 7.81]]}}, "the_hardest_collision": {"about": "The step with the greatest force on the projectile, before anything had left. Its potential energy counts from the slab at rest and the projectile far away, and is a single point in each method on r²SCAN's structures. ", "fs": 40.8, "depth_Å": -1.22, "nearest_atom": "Cu", "distance_Å": 1.61, "r²SCAN_force_eV_per_Å": 38.2, "the_projectile's_kinetic_energy_eV": 9.23, "potential_energy_eV": {"r²SCAN": 11.1, "r²SCAN+rVV10": 10.84, "PBEsol": 10.46, "RPBE": 12.23}, "the_methods'_spread": "1.77 eV, which is 7% of the impact's energy"}, "starting_structure": {"about": "36 atoms at and beneath the first contact, relaxed in r²SCAN. All places are in Cartesian Å, with x and y from the aim, and z from the host's top. The line of flight crosses x = y = 0 at z = 2.00.", "cell": [[13.081, 5.035, 0.0], [-10.901, 8.811, 0.0], [0.0, 0.0, 22.2]], "atoms": ["Cu -0.71 -0.04 0.00", "Cu 1.46 1.22 0.00", "Cu 1.47 -1.31 0.00", "Cu -0.72 2.47 0.00", "Cu -0.72 -2.56 0.00", "Cu -2.90 1.22 0.00", "Cu -2.89 -1.30 0.00", "Cu 3.65 -0.04 0.00", "Cu 1.47 3.74 0.00", "Cu 1.47 -3.82 0.00", "Cu 3.65 2.48 0.00", "Cu 3.65 -2.56 0.00", "Cu -2.90 3.74 0.00", "Cu -2.89 -3.82 0.00", "Cu -0.71 4.99 0.00", "Cu -5.08 -0.04 0.00", "Cu -0.71 -5.07 0.00", "Cu 0.74 -0.04 -2.08", "Cu -1.44 1.22 -2.08", "Cu -1.44 -1.30 -2.08", "Cu 0.74 2.48 -2.08", "Cu 0.74 -2.56 -2.08", "Cu 2.92 1.22 -2.08", "Cu 2.92 -1.30 -2.08", "Cu -3.61 -0.04 -2.08", "Cu -1.44 3.74 -2.08", "Cu -1.44 -3.82 -2.08", "Cu -3.62 2.47 -2.08", "Cu -3.63 -2.56 -2.08", "Cu 2.92 3.74 -2.08", "Cu 2.92 -3.82 -2.08", "Cu 0.01 1.22 -4.16", "Cu 0.01 -1.30 -4.15", "Cu -2.17 -0.04 -4.16", "Cu 2.20 -0.04 -4.16", "Cu -2.16 2.48 -4.16"]}, "run_times": ["r²SCAN relaxation in VASP (155 atoms): 2,697 s on 32 vCPUs (Intel Xeon).", "single points of a free atom or molecule in VASP, in several spin states (r²SCAN) (1 atoms): 33 s on 16 vCPUs (AMD EPYC).", "a leg of a r²SCAN trajectory in VASP, 2 runs (156 atoms): 10,472 to 12,237 s each on 32 vCPUs (AMD EPYC, Intel Xeon).", "single points in VASP (r²SCAN, r²SCAN+rVV10, PBEsol, RPBE), 2 runs (155 to 156 atoms): 1,386 to 1,637 s each on 32 vCPUs (AMD EPYC).", "single points of a free atom or molecule in VASP, in several spin states (r²SCAN, r²SCAN+rVV10, PBEsol, RPBE) (1 atoms): 46 s on 16 vCPUs (AMD EPYC).", "r²SCAN relaxation in VASP, after an impact (155 atoms): 5,392 s on 32 vCPUs (Intel Xeon).", "r²SCAN single point in VASP, with Bader's charges by critic2 (155 atoms): 992 s on 32 vCPUs (Intel Xeon)."]}